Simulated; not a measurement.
{"formula": "FeCoRhPt", "space_group": "I-4m2", "property": "orbital make-up of the electronic states", "method": {"name": "r²SCAN, with Löwdin's projections of the states", "program": "our DFT code", "known_error": "In our tests on 61 crystals, our DFT code and VASP agreed within 0.05 eV on a centre and 1 point on a share nine times in ten, but another choice of orbitals often changes a share by 10 to 60% of itself, and typically moves a centre by 0.1 eV, or by 0.3 for an early metal's d and 0.7 for a metal's p."}, "notes": ["Our DFT code projects the states on free atoms' orbitals, made orthogonal by Löwdin's method, and our own script averages over energy, so counts and shares are approximate.", "A shell's centre is the mean energy of the middle 80% of its filled states, over all its element's atoms, and its marks are the means around their 10% and 90% points. Its count includes its share of the bonds, so a formally empty shell has one too.", "Energies are from the Fermi level, and states are counted down to −12 eV. A shell may have gaps between its marks, so its centre is a mean and needn't be a level. Weight in a distant band can pull a mark far out, and the centre too.", "Densities of states are of both spins, and are converged to about 5%, except beside narrow peaks and in dips. Those at the Fermi level are averaged over about 0.1 eV, so beside a steep edge they take in its tail.", "The rest of the states lies in shells that aren't named, such as most elements' outer s, or in no orbital, as between the atoms. Most metals' empty p shells aren't projected on, so their neighbours' counts and shares take in part of that weight.", "These states are calculated without spin–orbit coupling, which would split Pt 5d.", "The remaining notes are on the crystal's structure and ground state.", "r²SCAN puts the magnetic metals Cr, Fe and Co too low in energy beside many of their compounds, so one that has been made can seem unstable, most of all where that element is among its competing phases.", "The magnetic orders were compared without spin–orbit coupling, which is strong on Rh, and can change which is lowest.", "r²SCAN can give a metal moments that are too large, or that the real one lacks, and can choose the wrong order."], "values": {"filled_shells": {"Fe 3d": {"electrons_per_atom": 6.5, "centre_eV": -3.46, "lower_mark_eV": -5.5, "upper_mark_eV": -0.9}, "Co 3d": {"electrons_per_atom": 7.6, "centre_eV": -2.95, "lower_mark_eV": -5.2, "upper_mark_eV": -0.8}, "Rh 4d": {"electrons_per_atom": 8.4, "centre_eV": -2.7, "lower_mark_eV": -5.5, "upper_mark_eV": -0.8}, "Pt 5d": {"electrons_per_atom": 9.0, "centre_eV": -3.8, "lower_mark_eV": -5.8, "upper_mark_eV": -1.2}}, "states_at_the_fermi_level_per_eV_per_atom": 0.58, "mean_states_per_eV_per_atom_in_ranges_from_the_fermi_level": {"−1.5 to 0 eV": 1.13, "−0.3 to 0 eV": 0.6, "0 to 0.3 eV": 0.65, "0 to 1.5 eV": 0.83}, "shares_at_the_fermi_level_percent": {"Co 3d": 35, "Fe 3d": 20, "Rh 4d": 19, "Pt 5d": 11, "the rest": 15}, "states_at_the_fermi_level_per_eV_per_atom_of_its_element": {"Fe 3d": 0.47, "Co 3d": 0.81, "Rh 4d": 0.43, "Pt 5d": 0.24}}, "structure": {"cell": {"a": 3.866, "c": 7.145}, "sites": [["Fe", "2a", 0, 0, 0], ["Co", "2b", 0, 0, 0.5], ["Rh", "2c", 0, 0.5, 0.25], ["Pt", "2d", 0, 0.5, 0.75]], "relaxed_in": "r²SCAN", "starting_structure": "a calculated one from the Alexandria database"}, "ground_state": {"method": "r²SCAN", "program": "our DFT code", "energy_above_hull_meV_per_atom": 32, "magnetic_order": "ferromagnetic"}, "notes_on_the_results": {"notes": ["Within 1.5 eV of the Fermi level the density of states, per eV and atom and averaged over about 0.1 eV, is highest (1.59) at −0.85 eV. Within 1.5 eV of the Fermi level it is lowest (0.57) at −0.05 eV."]}, "run_times": {"this_property": ["Our DFT code, r²SCAN single point with density of states (4 atoms, 10×10×10 k-mesh, 19×19×19 k-mesh for the density of states, spin-polarised): 21 s on 16 vCPUs (AMD EPYC)."]}}